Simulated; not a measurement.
{"formula": "Cs5I4Cl", "space_group": "Immm", "property": "orbital make-up of the electronic states", "method": {"name": "r²SCAN+rVV10, with Löwdin's projections of the states", "program": "our DFT code", "known_error": "In our tests on 61 crystals, our DFT code and VASP agreed within 0.05 eV on a centre and 1 point on a share nine times in ten, but another choice of orbitals often changes a share by 10 to 60% of itself, and typically moves a centre by 0.1 eV, or by 0.3 for an early metal's d and 0.7 for a metal's p."}, "notes": ["Our DFT code projects the states on free atoms' orbitals, made orthogonal by Löwdin's method, and our own script averages over energy, so counts and shares are approximate.", "A shell's centre is the mean energy of the middle 80% of its filled states, over all its element's atoms, and its marks are the means around their 10% and 90% points. Its count includes its share of the bonds, so a formally empty shell has one too.", "Energies are from the valence-band top, and states are counted down to −17 eV. A shell may have gaps between its marks, so its centre is a mean and needn't be a level. Weight in a distant band can pull a mark far out, and the centre too.", "The shares of the highest filled and the lowest empty state are means over any states that are degenerate with them. Those within 0.3 eV can differ, since a flatter band nearby can outweigh that state.", "The empty d shell of Cs isn't projected on, so the other atoms' shares take in part of that weight.", "These states are calculated without spin–orbit coupling, which would split Cs 5p and I 5p.", "The remaining notes are on the crystal's structure and ground state.", "The gap of a halide in r²SCAN+rVV10 is typically 25 to 35% too narrow, by our tests.", "With spin–orbit coupling a gap in r²SCAN+rVV10 is usually too narrow, so it needn't be nearer the real one than the gap without."], "caution": "Some of these results are doubtful; see the notes after them.", "values": {"filled_shells": {"Cs 5p": {"electrons_per_atom": 6.0, "centre_eV": -6.83, "lower_mark_eV": -7.0, "upper_mark_eV": -6.7}, "I 5p": {"electrons_per_atom": 5.8, "centre_eV": -0.35, "lower_mark_eV": -0.7, "upper_mark_eV": -0.1}, "Cl 3p": {"electrons_per_atom": 5.8, "centre_eV": -1.04, "lower_mark_eV": -1.1, "upper_mark_eV": -0.9}}, "shares_within_0.3_eV_of_the_valence_band_top_percent": {"I 5p": 96, "Cl 3p": 1, "the rest": 3}, "shares_within_0.3_eV_of_the_conduction_band_bottom_percent": {"I 5p": 2, "the rest": 98}, "shares_of_the_highest_filled_state_percent": {"I 5p": 98, "the rest": 2}, "shares_of_the_lowest_empty_state_percent": {"the rest": 100}}, "structure": {"cell": {"a": 5.295, "b": 7.551, "c": 26.643}, "sites": [["Cs", "2a", 0, 0, 0], ["Cs", "4i", 0, 0, 0.2043], ["Cs", "4i", 0, 0, 0.4133], ["I", "4j", 0.5, 0, 0.101], ["I", "4j", 0.5, 0, 0.3081], ["Cl", "2d", 0.5, 0, 0.5]], "relaxed_in": "r²SCAN+rVV10", "starting_structure": "a calculated one from the Alexandria database"}, "ground_state": {"method": "r²SCAN+rVV10", "program": "our DFT code", "energy_above_hull_meV_per_atom": 53, "magnetic_order": "none"}, "notes_on_the_results": {"notes": ["The highest energy at which Cs 5p holds most of the states is −6.67 eV, and the next band begins 5.45 eV above that.", "The rest of the states lies in shells that aren't named, such as most elements' outer s, or in no orbital, as between the atoms. At the conduction-band bottom it is so large that the named shells are a poor description. Most metals' empty p shells aren't projected on, so their neighbours' counts and shares take in part of that weight."]}, "run_times": {"this_property": ["Our DFT code, r²SCAN+rVV10 single point with density of states (10 atoms, 5×5×5 k-mesh, 11×11×11 k-mesh for the density of states): 98 s on 16 vCPUs (Intel Xeon)."]}}